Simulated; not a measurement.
{"formula": "CsPbHoCl6", "space_group": "P312", "property": "effective masses", "method": {"name": "r²SCAN+rVV10 without spin–orbit coupling or phonons, as the bare bands' conductivity masses, averaged over each edge's carriers at 300 K", "program": "Our DFT code and BoltzTraP2 26.3.1"}, "notes": ["A carrier's mass is the harmonic mean over directions.", "The distance to the next band is the least at one k-point, among the states within 0.1 eV of the edge.", "A density-of-states mass gives the effective density of states at 300 K, and can lie under the conductivity mass where a band isn't parabolic.", "Spin–orbit coupling on its heavy atoms can change the masses markedly.", "Real 4f levels, which are left out, can lie within the gap, and then take the place of a band edge.", "Coordinates of k are in the reciprocal axes of the conventional cell.", "The remaining notes are on the crystal's structure and ground state.", "Ho is calculated as trivalent, with its 4f electrons held in the core, so their moment and levels are left out. Its PAW file is pslibrary's, regenerated with an added f projector that was set by agreement with VASP.", "The gap in r²SCAN+rVV10 is usually too narrow, but the 4f levels that are left out, above all Pr's and Tb's, can really lie inside a wide gap, and make the real one narrower still.", "With spin–orbit coupling a gap in r²SCAN+rVV10 is usually too narrow, so it needn't be nearer the real one than the gap without.", "The ground state's values with spin–orbit coupling are our DFT code's without it, plus the changes that VASP finds in r²SCAN, since our DFT code can't add it with our PAW files that hold 4f electrons in the core."], "caution": "Some of these results are doubtful; see the notes after them.", "values": {"electron_mass_mₑ": 2.8, "electron_masses_by_direction_mₑ": {"in the ab plane": 2.7, "along c": 3.1}, "electron_density_of_states_mass_mₑ": 2.5, "effective_density_of_conduction_states_at_300_K_per_cm3": 1e+20, "conduction_bottom_at": "A", "distance_to_the_next_conduction_band_eV": 0.13, "hole_mass_mₑ": 8.8, "hole_masses_by_direction_mₑ": {"in the ab plane": 6.7, "along c": 23}, "hole_density_of_states_mass_mₑ": 8.5, "effective_density_of_valence_states_at_300_K_per_cm3": 6.3e+20, "valence_top_at": "near k = (0.33, 0.33, 0.36)", "distance_to_the_next_valence_band_eV": 0.75}, "structure": {"cell": {"a": 7.29, "c": 7.123}, "sites": [["Cs", "1a", 0, 0, 0], ["Pb", "1d", "1/3", "2/3", 0.5], ["Ho", "1f", "2/3", "1/3", 0.5], ["Cl", "6l", 0.3922, 0.0263, 0.7161]], "relaxed_in": "r²SCAN+rVV10", "starting_structure": "a calculated one from the Alexandria database"}, "ground_state": {"method": "r²SCAN+rVV10", "program": "our DFT code", "energy_above_hull_meV_per_atom": 59, "magnetic_order_without_4f_moments": "none"}, "notes_on_the_results": {"notes": ["The remaining notes are on the crystal's structure and ground state.", "The ground state's band edges weren't searched for again with spin–orbit coupling, so its gap with that may be too wide."], "on_the_method": {"known_error": "We have no test on bands as narrow as its holes', whose masses depend strongly on the functional, and whose real carriers often hop as small polarons."}}, "run_times": {"this_property": ["Our DFT code, r²SCAN+rVV10 single point with band energies (9 atoms, 4×4×4 k-mesh, bands at 33 k-points): 19 s on 4 vCPUs (Intel Xeon).", "Our DFT code, r²SCAN+rVV10 single point with band energies, 3 runs (9 atoms, 4×4×4 k-mesh): from 20 s (bands at 143 k-points) to 45 s (bands at 320 k-points) on 16 vCPUs (Intel Xeon), summing to 94 s.", "BoltzTraP2, band interpolation and Boltzmann transport (9 atoms, 4 bands, 136 irreducible k-points): 4 s on 4 vCPUs (AMD EPYC).", "Together these used 27 vCPU-minutes."]}}